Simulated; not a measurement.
{"formula": "Ni3S2", "space_group": "R32", "property": "phonon-limited electrical resistivity", "method": {"name": "Harmonic phonons and their coupling to the electrons by linear response in r²SCAN, without spin–orbit coupling, and then the Boltzmann equation, whose result our own script scales to the converged plasma energy", "program": "dft", "known_error": "In our tests it gave 0.35 to 1.6 times the measured resistivities of 37 compounds, and typically 0.85 times."}, "notes": ["The mesh of phonons stands for a supercell 12 Å wide. The electrons' smearing of 0.4 eV, with which the phonons were calculated, can hide a weak charge-density wave. For the sums over the Fermi surface, the phonons and their coupling were interpolated onto a much denser mesh.", "The resistivity that is given without an axis is the inverse of the conductivity's mean over directions, the mean free path is a mean too, and the plasma energy a root mean square.", "In our tests on 20 superconductors, λ in r²SCAN was typically 1.5 times the value inferred from experiment."], "caution": "Some of these results are doubtful; see the notes after them.", "values": {"resistivity_300K_microohm_cm": 18, "resistivity_by_axis_300K_microohm_cm": {"a": 18, "c": 19}, "resistivity_rise_300K_percent_per_K": 0.4, "resistivity_77K_microohm_cm": 1.7, "resistivity_of_8nm_wire_along_best_of_three_axes_300K_microohm_cm": 35, "current_weighted_mean_free_path_300K_nm": 11, "drude_lifetime_300K_fs": 27, "electronic_thermal_conductivity_by_wiedemann_franz_300K_W_per_m_K": 40, "plasma_energy_eV": 3.2, "plasma_energy_by_axis_eV": {"a": 3.1, "c": 3.2}, "root_mean_square_fermi_speed_1e6_m_per_s": 0.35, "states_of_both_spins_at_fermi_level_per_eV_per_atom": 0.41, "electron_phonon_coupling_lambda": 0.17, "transport_electron_phonon_coupling": 0.17, "phonon_energy_below_which_half_of_the_transport_coupling_lies_meV": 26, "phonon_energy_below_which_half_of_the_resistivity_at_77K_lies_meV": 19}, "structure": {"cell": {"a": 5.676, "c": 7.06}, "sites": [["Ni", "9d", 0.7449, 0, 0], ["S", "6c", 0, 0, 0.2455]], "relaxed_in": "r²SCAN", "starting_structure": "a measured one from the Crystallography Open Database"}, "ground_state": {"method": "r²SCAN", "program": "dft", "energy_above_hull_meV_per_atom": 0, "magnetic_order": "none"}, "notes_on_the_results": {"notes": ["In μΩ cm, the resistivity is 1207 times the transport coupling, λ_tr, over the square of the plasma energy in eV, times 0.90 for how fully 300 K excites the phonons, and times 0.99 for the rest: the current favours the states that scatter least, and the bands change within kT of the Fermi level. The rise with temperature and the value at 77 K are by Ziman's formula, which at 77 K lay 10 to 80% above the full Boltzmann equation in our tests.", "The wire is a square one along c, the best of three directions at right angles, whose walls scatter every electron diffusely. Wires in other directions may differ: in our two tests on cubic metals, they gave up to 7% more in NiAl, and about twice as much in ReO₃.", "The mean free path isn't scaled to the converged plasma energy, and its convergence with the mesh for the Fermi surface wasn't checked. With an eighth of the points on the mesh for the Fermi surface, the resistivity comes out 2% higher, and changes by up to 2% along single directions, and the wire's differs by 3%. The full mesh's density of states is within 3% of the converged one. The phonons' own mesh wasn't refined. The phonons were calculated directly at none of the wavevectors that would double the primitive cell, so an instability there could be missed."]}, "run_times": {"this_property": ["r²SCAN single point, 2 runs (5 atoms): 7 s (128 k-points) and 13 s (1,372 k-points) on 4 vCPUs (AMD EPYC).", "r²SCAN relaxation (5 atoms, 9×9×9 k-mesh, 2 steps): 12 s on 4 vCPUs (AMD EPYC).", "r²SCAN DFPT electron–phonon coupling with its ground state, Boltzmann resistivity and Eliashberg equations (5 atoms, 9×9×9 k-mesh, 3×3×3 q-mesh, 20×20×20 fine k- and q-mesh): 28 min on 60 vCPUs (AMD EPYC).", "Together these used 28 vCPU-hours."]}}